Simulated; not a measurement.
{"formula": "GaAs", "space_group": "F-43m", "property": "the band gap in LAK, TASK, mTASK or HLE17, semilocal stand-ins for a hybrid", "method": {"name": "a meta-GGA made for gaps, starting from the crystal as relaxed in r²SCAN", "program": "VASP 6.6.1", "settings": {"functional": "LAK"}, "run_in": "LAK", "in_general": "Each meta-GGA is self-consistent on the ground state's structure and magnetic order, without spin–orbit coupling. In our tests against measured gaps, mean errors for s–p semiconductors and wide-gap insulators were: TASK +0.1 and −0.5 eV, mTASK +0.4 and +0.5, LAK −0.2 and −2.4, HLE17 −0.3 and −1.7, and r²SCAN −0.6 and −2.5. All were low for oxides with empty d shells, and TASK averaged −0.7 in oxides and fluorides. VASP gives the levels, and our own scripts find the band edges. Any check in GPAW calls Libxc through a wrapper of our own for LAK and HLE17, and makes some of its PAW files afresh."}, "structure": {"cell": {"a": 5.666}, "sites": [["Ga", "4a", 0, 0, 0], ["As", "4c", 0.25, 0.25, 0.25]], "relaxed_in": "r²SCAN", "starting_structure": "a measured one from the Crystallography Open Database"}, "values": {"band_gap_in_LAK_in_eV": 1.42, "excess_of_the_least_direct_gap_over_the_band_gap_in_LAK_in_eV": 0}, "notes_on_the_results": {"notes": ["Band gap in LAK, by VASP, on the structure that r²SCAN gave: 1.42 eV, direct, at Γ.", "Band gap in r²SCAN itself, by our DFT code in the ground state: 0.96 eV, direct, at Γ."]}, "run_times": {"this_calculation": ["VASP, LAK ground state and band-edge search (2 atoms, 7×7×7 k-mesh): 23 s on 16 vCPUs (AMD EPYC)."]}}